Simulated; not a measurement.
{"formula": "CrSbSe", "space_group": "P2_13", "property": "Mössbauer parameters", "of": {"nucleus": "121Sb"}, "method": {"name": "r²SCAN", "program": "dft", "known_error": "In our tests its isomer shifts missed 16 measured ones by 0.5 mm/s on average, and its quadrupole couplings missed 83 measured ones of various elements, three of them Sb's, by 10% in the median."}, "notes": ["The parameters are for atoms at rest. Velocities are for the γ ray of 37.13 keV. The coupling is eQVzz, for the ground level's tabulated quadrupole moment Q of −543 mb (Stone, IAEA, INDC(NDS)-0833, 2021).", "The hyperfine field rests on the calculated magnetic order, leaves out its orbital and dipolar parts, and isn't given as a value. At Sb in Pd₂MnSb it was 15% too large (Phys. Rev. C 13, OSTI 7362589).", "The isomer shift is against InSb, from the density at the nucleus by a straight line that is fitted to the measured shifts of 16 sites. In our tests that line put InSb itself at +0.47 mm/s, and not at zero. How well it ranks similar crystals hasn't been tested.", "Spin–orbit coupling is left out, which can move the gradients at and beside Sb. In our tests it moved some heavy elements' by next to nothing, and Bi's in Bi₂Se₃ by over half.", "The gradients are those of the magnetic state, whose order, uneven filling of the orbitals or slight distortion can give a site a gradient or an asymmetry that the structure's symmetry forbids.", "The remaining notes are on the crystal's structure and ground state.", "r²SCAN can choose the wrong magnetic order, or give one to a crystal that really has none."], "caution": "The crystal's structure or ground state is in some doubt; see the notes after the results.", "values": {"sites": {"Sb": {"isomer_shift_mm_per_s": -0.71, "quadrupole_coupling_mm_per_s": -24.15, "Vzz_1e21_V_per_m2": 55.1, "asymmetry": 0, "Vzz_axis": "along ⟨111⟩ (towards a neighbouring Se)", "contact_hyperfine_field_T": null}}}, "structure": {"cell": {"a": 6.403}, "sites": [["Cr", "4a", 0.2627, 0.2627, 0.2627], ["Sb", "4a", 0.6282, 0.6282, 0.6282], ["Se", "4a", 0.866, 0.866, 0.866]], "relaxed_in": "r²SCAN", "starting_structure": "a calculated one from the Alexandria database"}, "ground_state": {"method": "r²SCAN", "program": "dft", "energy_above_hull_meV_per_atom": 95, "magnetic_order": "ferromagnetic"}, "notes_on_the_results": {"notes": ["At Sb the calculation gives a contact hyperfine field of −45.4 T, counted as positive along the crystal's net spin moment.", "By Löwdin's projections, Sb's valence shell holds 1.70 s and 3.37 p electrons, of which the p orbital along the axis of Vzz holds 0.75 electrons, and the two across it 1.31 each on average. These counts move charge from anions to cations, so they compare only between sites with like neighbours, and to about 0.03 electron. In our tests such counts followed large changes of a gradient, but not always those of about 10%. In a few test crystals an s electron was worth about −19 mm/s of shift, and a p electron +1.", "The remaining notes are on the crystal's structure and ground state.", "Without a U, the gap in r²SCAN of a compound with moments on an open d shell can be several times too narrow."]}, "run_times": {"this_property": ["r²SCAN single point with electric field gradients (12 atoms, 128 k-points, spin-polarised): 48 s on 4 vCPUs (AMD EPYC).", "r²SCAN single point (12 atoms, 128 k-points, spin-polarised): 56 s on 4 vCPUs (AMD EPYC).", "Together these used 6.9 vCPU-minutes."]}}